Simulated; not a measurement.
{"formula": "Ca6SnO8", "space_group": "Fm-3m", "property": "point defect", "of": {"defect": "O vacancy", "site": ["O", "24e", 0.2208, 0, 0]}, "method": {"name": "DD-RSH-CAM supercell at one k-point, with the atoms held where r²SCAN left them after a search in PBEsol, and corrected for its size", "program": "VASP 6.6.1, with our DFT code for the band gap and the permittivities, and pydefect 0.10.1 for the correction", "known_error": "Seven anion vacancies' levels were 0.2 eV from measured ones on average."}, "notes": ["Charges from +2 to 0 were calculated, in a supercell of 60 atoms whose images lie 9.5 Å apart. There, at one mean-value k-point, away from Γ, VASP relaxed seven defect structures with PBEsol, and then, with r²SCAN, the best at each charge that the defect held. A relaxation stops, often at its first step in the second functional, once it is predicted to gain under 4 meV more in the first or 8 meV in the second, and that gain is counted. One that runs out of steps may have up to 50 meV left. The size correction (after Kumagai and Oba) uses a static permittivity of 11.1. Of two sites it is on the one that is lowest at a charge of +2, by 1.18 eV in PBEsol. Its other charges were started only there, and on another site its levels may differ.", "VASP then ran DD-RSH-CAM on three of the defect's structures and on the perfect cell, with the atoms held. Those are the states that were stable in r²SCAN or might become so, and the hybrid hasn't tested any other charge. The valence-band top is the perfect cell's highest level, moved by r²SCAN's step from its k-point to the true top, and the gap of 6.5 eV is DD-RSH-CAM's by our DFT code. These values leave out spin–orbit coupling, which hardly changes the ground state's gap. DD-RSH-CAM's share of exact exchange falls from 100% at short range to 30% at long range, which is the inverse of the crystal's electronic permittivity, and is half way between at 0.3 Å.", "In our tests on nine oxides of Zn, Cd or main-group metals, DD-RSH-CAM's gap was always wider than the measured one, by 0.7 eV on average. So this gap may be too wide, and levels may lie nearer one edge or both than is given.", "The remaining notes are on the crystal's structure and ground state.", "The gap in r²SCAN is typically 20 to 30% too narrow, by our tests."], "caution": "Some of these results are doubtful; see the notes after them.", "structure": {"cell": {"a": 9.521}, "sites": [["Ca", "24d", 0, 0.25, 0.25], ["Sn", "4a", 0, 0, 0], ["O", "8c", 0.25, 0.25, 0.25], ["O", "24e", 0.2208, 0, 0]], "relaxed_in": "r²SCAN", "starting_structure": "a calculated one, made by putting other elements into a structure from the Materials Project or the Crystallography Open Database and relaxing it with the learned potential PET-OMat"}, "values": {"host_band_gap_eV": 6.53, "stable_charges": [2, 1, 0], "further_charges_may_be_stable": true, "transition_levels": [{"charges": "+2/+1", "above_valence_band_eV": 3.63, "below_conduction_band_eV": 2.9}, {"charges": "+1/0", "above_valence_band_eV": 4.13, "below_conduction_band_eV": 2.4}]}, "ground_state": {"method": "r²SCAN", "program": "our DFT code", "energy_above_hull_meV_per_atom": 14, "magnetic_order": "none"}, "notes_on_the_results": {"notes": ["As the Fermi level rises through the gap, the defect's charge goes from +2 to +1, then 0. (+2/+1) lies 3.63 eV above the valence-band top and 2.90 eV below the conduction-band bottom. (+1/0) lies 4.13 eV above the valence-band top and 2.40 eV below the conduction-band bottom. No negative state was found to be stable in the gap.", "Counting from the valence-band top, the study from r²SCAN's energies, in HSE06's gap of 4.9 eV, has (+2/+1) at 2.46 eV; (+1/0) at 2.92 eV. That puts (+2/+1) 2.45 eV and (+1/0) 1.98 eV below HSE06's conduction-band bottom.", "At a charge of +2, its nearest Sn (at first 2.10 Å away) moves about 0.25 Å outwards, and its 4 nearest Ca (at first 2.40 Å away) move about 0.2 Å outwards. At a charge of +1, with one unpaired electron and 82% of the atoms' spin on one Sn and four O, its nearest Sn (at first 2.10 Å away) moves about 0.05 Å outwards, and its 4 nearest Ca (at first 2.40 Å away) move about 0.1 Å outwards. At a charge of 0, its nearest Sn (at first 2.10 Å away) moves about 0.2 Å inwards, and its 4 nearest Ca (at first 2.40 Å away) move about 0.1 Å outwards.", "At a charge of +1, DD-RSH-CAM leaves a force of 0.8 eV/Å, net of any in the perfect cell, on an atom, so that state might gain up to some tenths of an eV by relaxing.", "No run was made at a negative charge, since the search stops where PBEsol shows no level of the defect's own for more electrons, so such a state isn't ruled out."]}, "run_times": {"this_property": ["Our DFT code, r²SCAN DFPT permittivity and Born charges with their ground state (15 atoms, 4×4×4 k-mesh, further k-points of its own for the field's response): 12 s on 16 vCPUs (AMD EPYC).", "Our DFT code, RPA@r²SCAN dielectric matrix at one q-point with its ground state (15 atoms, 4 k-points, 900 empty bands, 150 eV screening cutoff): 14 s on 16 vCPUs (AMD EPYC).", "Our DFT code, DD-RSH-CAM single point (15 atoms, 3×3×3 k-mesh): 16 s on 16 vCPUs (AMD EPYC).", "Our DFT code, DD-RSH-CAM's screened stand-in single point with band energies (15 atoms, 3×3×3 k-mesh, bands at 1 k-point): 23 s on 16 vCPUs (AMD EPYC).", "Our DFT code, r²SCAN single point (15 atoms, 4×4×4 k-mesh): 5 s on 4 vCPUs (Intel Xeon).", "Our DFT code, HSE06 single point with band energies (15 atoms, 3×3×3 k-mesh, bands at 1 k-point): 18 s on 16 vCPUs (AMD EPYC).", "Our DFT code, r²SCAN single point with band energies (15 atoms, 5×5×5 k-mesh, bands at 4 k-points): 10 s on 4 vCPUs (AMD EPYC).", "Our DFT code, r²SCAN DFPT Γ-point phonons, permittivity and Born charges with their ground state (15 atoms, 4×4×4 k-mesh, further k-points of its own for the field's response): 35 s on 16 vCPUs (Intel Xeon).", "pydefect, finite-size charge corrections, 9 runs: 2 to 3 s each on 4 vCPUs, summing to 20 s.", "Its runs, timed or not, include those on the perfect crystal, and the semilocal search for the defect's structures."]}}